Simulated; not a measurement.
{"formula": "Zr3Ni2AuZn3", "space_group": "P-62m", "property": "Mössbauer parameters", "of": {"nucleus": "197Au"}, "method": {"name": "r²SCAN", "program": "dft", "known_error": "Those of linear gold(I) were 11 to 38% too small, and those of square-planar gold(III) up to 1.9 mm/s off, most of all where the measured one is near zero."}, "notes": ["Spin–orbit coupling is left out, which can move the gradients at and beside Au. In our tests it moved some heavy elements' by next to nothing, and Bi's in Bi₂Se₃ by over half.", "The line was fitted to shifts from −1.47 to +2.45 mm/s, so one outside that range may be further off."], "values": {"sites": {"Au": {"isomer_shift_mm_per_s": null, "quadrupole_splitting_mm_per_s": 1.78, "Vzz_1e21_V_per_m2": 16.8, "asymmetry": 0, "Vzz_axis": "along c"}}}, "structure": {"cell": {"a": 7.031, "c": 3.437}, "sites": [["Zr", "3f", 0.4091, 0, 0], ["Ni", "2d", "1/3", "2/3", 0.5], ["Au", "1a", 0, 0, 0], ["Zn", "3g", 0.722, 0, 0.5]], "relaxed_in": "r²SCAN", "starting_structure": "a calculated one from the Open Quantum Materials Database"}, "ground_state": {"method": "r²SCAN", "program": "dft", "energy_above_hull_meV_per_atom": 0, "magnetic_order": "none"}, "notes_on_the_results": {"notes": ["The parameters are for atoms at rest. Velocities are for the γ ray of 77.3 keV. The splitting has the sign of eQVzz, for the ground level's tabulated quadrupole moment Q of +547 mb (Stone, IAEA, INDC(NDS)-0833, 2021).", "At Au the isomer shift comes out as +5.36 mm/s.", "By Löwdin's projections in the DFT code, Au's d orbitals hold 9.64 electrons, and dxy + dx²−y² − (dxz + dyz)/2 − dz² is −0.06, with z along the axis of Vzz. These counts move charge from anions to cations, so they compare only between sites with like neighbours, and to about 0.03 electron. A positive imbalance makes Vzz more positive, but uneven p orbitals, which aren't counted, often outweigh it.", "The isomer shift is against a source in Pt, from the density at the nucleus by a straight line that is fitted to the measured shifts of 12 sites. It misses those by nearly a fifth of their range, so the shift isn't given as a value."]}, "run_times": {"this_property": ["r²SCAN single point with electric field gradients (9 atoms, 3,456 k-points): 3.3 min on 4 vCPUs (Intel Xeon).", "r²SCAN single point with electric field gradients on a coarser k-mesh as a check (9 atoms, 1,539 k-points): 32 s on 4 vCPUs (Intel Xeon).", "r²SCAN single point (9 atoms, 686 k-points): 31 s on 4 vCPUs (AMD EPYC).", "Together these used 17 vCPU-minutes."]}}